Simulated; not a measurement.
{"title": "The binding of In–Rh pairs in Cu", "host": {"structure": "face-centred cubic", "space_group": "Fm-3m (225)", "sites_in_the_supercell": 108, "its_shortest_side_Å": 10.7}, "method": "Plane-wave PAW DFT in VASP 6.6.1, at 0 K and with no zero-point energy, in one periodic supercell of the ideal crystal. The learned potential PET-MAD proposed starts, and r²SCAN relaxed them. PBEsol and RPBE are single points on those structures, scaled to each one's own volume, and might themselves prefer others. All three share r²SCAN's corrections for a denser k-mesh and for elastic images. Relaxations were at a fixed lattice, at 420 eV on a 2×2×2 shifted mesh. The pairs' began shaken, and any symmetry that they nearly ended with was then made exact. The guests' values are from final single points at 500 eV, on a 4×4×4 shifted mesh, with Gaussian smearing of 0.2 eV extrapolated to none. The denser mesh is 6×6×6 shifted, with r²SCAN's density held, so VASP warns of its stress and forces, which aren't used. The potential relaxed 16 placings of the pair, and r²SCAN 3 of those: the nearest few, and the potential's lowest. So a lower form, or a bound one further apart, can have been missed. Alone, Rh was relaxed with spin. No lone moment over 0.15 μB lasted, and the pairs ran without spin. A run with spin began with a few cycles of PBEsol+U, which aren't meant to converge, so that its moments started full. No value has a U.", "definitions": "A binding energy is the total energy of the two lone guests' cells, less that of the pair's cell and the perfect one, so it's positive where they attract. It's corrected for each cell's elastic energy with its periodic images, by point dipoles in an anisotropic continuum, from r²SCAN's stresses and stiffness in all three methods. Each guest is on the site that r²SCAN found lowest for it alone, of those listed as tried, and may shift in a pair. Only the lowest place of each sort is given, and another, such as a second kind of void, can lie within 0.03 eV. The host lacks only the atoms that the guests replace. No further vacancy, antisite or third guest takes part, and nothing precipitates, though any of those may lie far lower. Spins are collinear, with no spin–orbit coupling. A relaxation volume is that by which the free crystal would swell, and a moment is that in the atom's own sphere. A guest's neighbours are the host's atoms up to 0.35 Å beyond its nearest. A lone guest's offset of under 0.1 Å from its site may only be left from a shaken start.", "lab_check": "Pairs of two substitutional guests narrowly missed one of our marks against measurements. For five first-neighbour pairs of In in Cu and Ag, measured by perturbed angular correlation (tabulated by Baumvol et al., Phys. Rev. B 22, 5115), r²SCAN's mean error is 0.032 eV, or 29% of their mean binding, where the mark was 30%. But its mean error in their differences is 78% of the mean difference, where the mark was 70%. The sign is right in those five, and in five of six others of In in Ag (measured by Sternik and Królas). The sixth, In–Mn, attracts in the lab, while r²SCAN finds next to no binding. No other host, and no non-metal guest, was checked.", "known_errors": "The cell's size is probably the largest error. Going from 108 to 256 atoms moved r²SCAN's binding energy of the closest pair by 0.004 eV (2%) for Al–Al in Cu and 0.005 (10%) for Cu–Cu in Al, but by 0.08 (48%) for Ti–O in Al, whose greatest fell by 0.06 (60%). So one of under about 0.1 eV may be the cell's, even where the methods agree. Relaxing at the coarser settings can leave 0.02 eV, which is 20% of a weak binding of 0.1 eV. In five cases, denser meshes moved r²SCAN's by up to 0.024 eV (at most 14% of a case's largest), and the other two methods', with the shared correction, by up to 0.04 (at most 42%). In two, a higher cutoff with harder datasets moved them by up to 0.008 eV (5%). Those tests moved a lone guest's relaxation volume by up to 1.3 Å³ (20%). A harder search with the same potential, from another seed, found no lower pair in 6 of 6 cases. All these tests were in Al or Cu, but for one of the self-consistent mesh in Mo. Halving the smearing moves a binding energy by 0.005 eV on average (5% of a weak one), and by up to 0.025. No second code has repeated these values.", "host's_volume_per_atom_Å³": {"r²SCAN": 11.39, "PBEsol": 11.31, "RPBE": 12.41}, "lone_guests_in_r²SCAN": {"In": {"site": "in place of Cu", "neighbours_Å": "12 Cu at 2.61", "off_its_site_Å": 0.0, "Bader_charge": 0.43, "relaxation_volume_Å³": 9.8, "principal_elastic_dipoles_eV": [10.0, 10.0, 10.0]}, "Rh": {"site": "in place of Cu", "neighbours_Å": "12 Cu at 2.56", "off_its_site_Å": 0.0, "Bader_charge": -0.43, "moment_μB": 0.0, "relaxation_volume_Å³": 3.2, "principal_elastic_dipoles_eV": [3.2, 3.2, 3.2]}}, "pairs": [{"distance_Å": 2.63, "binding_energy_eV": {"r²SCAN": 0.138, "PBEsol": 0.128, "RPBE": 0.16}, "of_which_the_corrections_eV": {"for_images": 0.014, "to_the_densest_mesh": 0.009}, "r²SCAN": {"their_sites'_distance_Å": 2.53, "shared_neighbours": 4, "host's_largest_move_Å": 0.1, "In": {"neighbours_Å": "1 Cu at 2.58, 6 Cu at 2.61, 4 Cu at 2.64", "off_its_site_Å": 0.03, "Bader_charge": 0.48}, "Rh": {"neighbours_Å": "1 Cu at 2.52, 4 Cu at 2.54, 2 Cu at 2.57, 4 Cu at 2.63", "off_its_site_Å": 0.07, "Bader_charge": -0.48}}}, {"distance_Å": 3.55, "binding_energy_eV": {"r²SCAN": 0.048, "PBEsol": 0.043, "RPBE": 0.058}, "of_which_the_corrections_eV": {"for_images": 0.012, "to_the_densest_mesh": 0.003}, "r²SCAN": {"their_sites'_distance_Å": 3.57, "shared_neighbours": 4, "host's_largest_move_Å": 0.1, "In": {"neighbours_Å": "4 Cu at 2.61, 8 Cu at 2.62", "off_its_site_Å": 0.02, "Bader_charge": 0.45}, "Rh": {"neighbours_Å": "4 Cu at 2.56, 8 Cu at 2.57", "off_its_site_Å": 0.0, "Bader_charge": -0.43}}}, {"distance_Å": 4.42, "binding_energy_eV": {"r²SCAN": 0.032, "PBEsol": 0.034, "RPBE": 0.052}, "of_which_the_corrections_eV": {"for_images": 0.014, "to_the_densest_mesh": 0.0}, "r²SCAN": {"their_sites'_distance_Å": 4.37, "shared_neighbours": 2, "change_in_relaxation_volume_Å³": 0.1, "host's_largest_move_Å": 0.09, "In": {"neighbours_Å": "3 Cu at 2.60, 6 Cu at 2.61, 3 Cu at 2.62", "off_its_site_Å": 0.02, "Bader_charge": 0.44}, "Rh": {"neighbours_Å": "5 Cu at 2.55, 2 Cu at 2.56, 5 Cu at 2.57", "off_its_site_Å": 0.03, "Bader_charge": -0.43}}}], "greatest_binding_energy_of_these_eV": {"r²SCAN": 0.138, "PBEsol": 0.128, "RPBE": 0.16}, "the_methods'_agreement": {"the_closest_form": "attracts in r²SCAN, PBEsol and RPBE", "each_method's_lowest_form": "attracts in r²SCAN, PBEsol and RPBE", "methods_that_prefer_another_form_than_r²SCAN's_by_over_0.02_eV": "none"}, "pairing_constant": {"about": "The number of pairs over the product of the lone guests' numbers, all three counted per host atom, in a dilute solution at equilibrium. It's summed over the listed forms that bind, each by its number of orientations, and has no vibrational or magnetic entropy, so it's good only to an order of magnitude at best. It's less sure where a lone guest rattles on its site, as F does in Cu, whose 24 orientations could as well count as one. The guests may not move fast enough to reach it.", "log10_at_100_°C": {"r²SCAN": 3.0, "PBEsol": 2.9, "RPBE": 3.3}, "log10_at_400_°C": {"r²SCAN": 2.3, "PBEsol": 2.2, "RPBE": 2.4}}, "atoms_near_r²SCAN's_lowest_pair_Å": "In 0.00 0.00 0.00; Rh 1.86 -1.86 0.00; Cu 3.64 -3.64 0.00; Cu 1.82 -3.63 1.82; Cu 1.82 -3.63 -1.82; Cu 3.63 -1.82 1.82; Cu 3.63 -1.82 -1.82; Cu 3.63 0.00 0.00; Cu 0.00 -3.63 0.00; Cu -1.83 1.83 0.00; Cu -1.83 -0.02 1.85; Cu 0.02 1.83 1.85; Cu -1.83 -0.02 -1.85; Cu 0.02 1.83 -1.85; Cu 1.87 1.82 0.00; Cu -1.82 -1.87 0.00; Cu 1.87 0.00 1.86; Cu 1.87 0.00 -1.86; Cu 0.00 -1.87 1.86; Cu 0.00 -1.87 -1.86", "run_times": ["a reference's energy against its size, by r²SCAN in VASP (1 atoms): 138 s on 32 vCPUs (AMD EPYC).", "a reference's energy against its size, by PBEsol in VASP (1 atoms): 50 s on 32 vCPUs (AMD EPYC).", "a reference's energy against its size, by RPBE in VASP (1 atoms): 55 s on 32 vCPUs (AMD EPYC).", "a relaxation by r²SCAN at the quick settings, in VASP, 6 runs (108 atoms): 539 to 3,185 s each on 32 vCPUs (AMD EPYC, Intel Xeon).", "the strained host, for its stiffness, by r²SCAN in VASP, 6 runs (1 atoms): 391 to 592 s each on 32 vCPUs (AMD EPYC).", "tests of the perfect cell for a distortion and a moment, by r²SCAN in VASP (108 atoms): 4,659 s on 32 vCPUs (AMD EPYC).", "a single point by r²SCAN at the final settings, and on a denser mesh with its density held, in VASP, 6 runs (108 atoms): 1,331 to 8,509 s each on 32 vCPUs (AMD EPYC, Intel Xeon).", "a search with the learned potential PET-MAD, 3 runs: 52 to 54 s each on 8 vCPUs (AMD EPYC).", "a single point by PBEsol at the final settings, in VASP, 6 runs (108 atoms): 366 to 2,921 s each on 32 vCPUs (AMD EPYC, Intel Xeon).", "a single point by RPBE at the final settings, in VASP, 6 runs (108 atoms): 449 to 3,166 s each on 32 vCPUs (AMD EPYC, Intel Xeon)."]}